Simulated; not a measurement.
{"formula": "C9H3N3", "space_group": "P2_1", "property": "Bader charges", "method": {"name": "r²SCAN+rVV10, with Bader's analysis of the density", "program": "our DFT code", "known_error": "In our tests on over 100 crystals, our DFT code's and VASP's mean charges of an element differed by 0.01 e in the median, and by about 0.3 e at most, in perchlorates, where our DFT code's match a calculation with all the electrons."}, "notes": ["Sites are numbered by element in the order of the structure's list, and are given only where an element's atoms differ by 0.05 e or more.", "A Bader charge is not an oxidation state: in a salt it's usually smaller, and in an alloy it also counts how the atoms share the space.", "Our own script averages the atoms' charges, and gives any maximum of the density on a bond between two like atoms of a non-metal or metalloid to those atoms.", "The remaining notes are on the crystal's structure and ground state.", "In a crystal of molecules, the gap in r²SCAN+rVV10 was typically 35 to 45% narrower than by G₀W₀ in our tests."], "values": {"mean_charges_e": {"C": 0.36, "H": 0.17, "N": -1.26}, "charges_of_unlike_sites_e": {"C1": 0.02, "C2": 0.02, "C3": 0.1, "C4": 0.1, "C5": 0.96, "C6": 0.1, "C7": 0.03, "C8": 0.96, "C9": 0.96}, "mean_basin_volumes_Å3": {"C": 10.1, "H": 5.3, "N": 23.4}}, "structure": {"cell": {"a": 3.793, "b": 7.683, "c": 13.15, "beta": 90.04}, "sites": [["C", "2a", 0.0307, 0, 0.339], ["C", "2a", 0.0795, 0.7221, 0.2515], ["C", "2a", 0.0957, 0.2936, 0.832], ["C", "2a", 0.1407, 0.8267, 0.3365], ["C", "2a", 0.1718, 0.1879, 0.9182], ["C", "2a", 0.1441, 0.5682, 0.7456], ["C", "2a", 0.208, 0.4666, 0.8316], ["C", "2a", 0.2716, 0.7425, 0.7438], ["C", "2a", 0.3164, 0.7539, 0.4223], ["H", "2a", 0.0823, 0.0798, 0.405], ["H", "2a", 0.1687, 0.5885, 0.2505], ["H", "2a", 0.348, 0.5199, 0.8963], ["N", "2a", 0.2422, 0.1026, 0.9877], ["N", "2a", 0.3859, 0.8819, 0.7432], ["N", "2a", 0.4601, 0.6936, 0.4914]], "relaxed_in": "r²SCAN+rVV10", "starting_structure": "a measured one from the Crystallography Open Database"}, "ground_state": {"method": "r²SCAN+rVV10", "program": "our DFT code", "energy_above_hull_meV_per_atom": 385, "magnetic_order": "none"}, "notes_on_the_results": {"notes": ["The basins leave out 8% of the cell, where the density is under 0.001 electrons per bohr³."]}, "run_times": {"this_property": ["Our DFT code, r²SCAN+rVV10 single point with Bader charges (30 atoms, 112 k-points): 17 s on 16 vCPUs (AMD EPYC)."]}}